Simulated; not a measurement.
{"property": "capture of carriers at a defect's level", "host": "monoclinic ZrO₂", "formula": "ZrO2", "space_group": "P2_1/c", "defect": "Ir on a site of Zr", "symbol": "Ir_Zr", "level": "(+1/0)", "series": ["Capture at the levels of Ir_Zr in monoclinic ZrO₂", "Capture at the (+1/0) level of Ir_Zr in monoclinic ZrO₂, alone and with a neighbouring defect", "Capture at the (+1/0) level of defects on a site of Zr in monoclinic ZrO₂", "Capture at the (+1/0) level of Ir on a cation's site, in several hosts"], "method": "Every value is calculated by DFT, and not measured, in our plane-wave PAW DFT code. Each is under its method's name: the screened hybrid HSE06; DD-r²SCAN, which is r²SCAN with a share of 1/ε∞ = 0.206 of unscreened exact exchange; the middle-range hybrid HISS; or plain r²SCAN, whose gap is too narrow. The cell has 144 sites, on r²SCAN's lattice, with one mean-value k-point and smooth cutoffs centred on 510 eV (HSE06 and HISS) and 570 eV (DD-r²SCAN and r²SCAN). Each charge's start came from a search of many sites, shapes and spins in r²SCAN and HSE06. HSE06 relaxed those starts. To find two states that a downhill path joins, one charge's structure is then given the other charge and relaxed. Each method relaxed both states at those spins, and followed each along the line through the minima, with closed shells kept unpolarised. Lower electronic states were searched for at both minima's structures, and not at the other points. The points take a looser SCF tolerance than the default, which moved a test's energy by under 0.2 meV. Where the carrier leaves its orbital on the defect, the difference of the two curves is extended as a straight line. Levels have Kumagai and Oba's correction (Phys. Rev. B 89, 195205), and count from that method's own band edges. The ions beyond the cell are added, as a second vibration that a point charge displaces, to the relaxation energies, Huang–Rhys factors, light, barriers and cross-sections. Cross-sections follow Alkauskas, Yan and Van de Walle (Phys. Rev. B 90, 075202), on each method's anharmonic curves. All take HSE06's electron–phonon coupling with the bands within 26 meV of the edge, uncorrected for the cell's charge, and a point charge's Sommerfeld factor at HSE06's harmonic mean mass. That analysis is by our own code. There is no spin–orbit coupling, dispersion term, vibrational entropy or narrowing of the gap by vibrations.", "lab_check": {"result": "This kind missed most of the marks that were set before it was compared with measurements. Only its levels passed. The figures are HSE06's, mostly for Si, Ge and GaN, and no gate oxide or silicon nitride was checked.", "levels": "Passed in HSE06 and DD-r²SCAN, and missed in the other two. 55 of 57 were found, and missed by 0.13 eV on average (10% of the gap), and by up to 0.67. DD-r²SCAN's missed by 0.13, HISS's by 0.18 and r²SCAN's by 0.28. Differences within a host missed by 0.14 eV, which is 90% of their mean size, though those over 0.2 eV had the right sign in 93% of pairs. The only three in oxides (Ga₂O₃ and ZnO) were all about 0.4 eV too shallow (34 to 71% of their depth). HSE06's gaps of GaN and AlN are 8% too narrow, and the other hybrids' 5 to 16% too wide. Oxides' gaps may be further off.", "relaxation_energies": "Missed. 20 were too large by 0.17 eV on average (53% of the measured mean), as an offset and not a factor, and the other hybrids' were larger still. In GaN about 0.07 eV of that comes from how the measured ones are defined. Changes within a host were good to 28%, and those over 0.1 eV had the right sign in 96% of pairs. Ten phonon energies were 37% too low, largely as they leave out the ions beyond the cell.", "light": "Missed. All 16 energies were too low, by 0.45 eV on average (17%; DD-r²SCAN's missed by 12% and HISS's by 11%) and by up to 1.3 in ZnO, though changes over 0.2 eV within a host all had the right sign. Ten widths in GaN were within 11% on average, but their order was unreliable.", "cross_sections": "Missed badly. 30 of 44 got a value. The 16 that release under three times their relaxation energy were off by a median factor of 10, and by up to 10⁵. The other 14 were off by a median factor of about 6,000, and by up to 10¹⁰ or more, nearly all too low, as were all 7 at attractive centres.", "barriers": "Missed. The cross-sections' own had a value for only 11, which missed by 0.02 eV on average, or as much as their size. Of the 16 classical barriers on the curves, 8 were under 0.1 eV, and the rest were 0.12 to 2.3 eV. So a high barrier or a small cross-section here doesn't show that the real capture is slow."}, "known_error": "A random sample, of 69 levels of 25 defects, was repeated in HSE06 in a cell about twice as large, at one k-point. In gaps over 2 eV the levels moved by 0.3% of the gap on average, the relaxation energies by 1.5% of their mean and the barriers by 5% of theirs. In narrower gaps those were 1.3%, 7% and 27%, the last mostly in a few cases. Cross-sections typically moved under twofold, but at worst by over 10⁵ (in Ge). By the later, fuller set of those repeats, about one in nine distances between the minima, and one in seven Huang–Rhys factors, moved by 10% or more. Searching 26 crossings in all coordinates changed their barriers by about 20% of their mean, and lowered 5 by over 0.1 eV. In a small cell, VASP's HSE06 repeated 172 sums of the two relaxation energies to 0.3% of their mean in the wider gaps, and to 0.5% in the narrower. In one more it ended in another electronic state, and was 55% higher. A barrier that rests on an extended curve is rough. Searching 47 defects again, with three times the random moves, found a state that was over 0.1 eV lower at 5 of their 154 stable charges (3%), all in oxides.", "definitions": "Q is the mass-weighted distance along the straight line from the higher charge's minimum (x = 0) to the lower's (x = 1). A charge's relaxation energy is its energy at the other's structure above its own minimum. Its phonon energy is from the cell's curvature along Q about that minimum, and its Huang–Rhys factor counts the phonons in its relaxation. A barrier on the curves is the least classical energy at which the two states meet, with the carrier at its band's edge. Tunnelling or a crossing off the line can make a real activation energy far lower, and a repulsive centre's field adds to it. Marcus's is (released − λ)²/4λ, for the mean relaxation energy λ, where the two are within twofold. A capture is inverted if it releases more than the final charge's relaxation energy. Light's energies are vertical ones, between the level and that band's edge. They're given where they lie in the gap and both charges keep the carrier on the defect, and don't show that it glows. A width is at half height, for a Gaussian. It takes one vibration along the line for all those in the cell, and so is narrower than they would give wherever soft and stiff ones both take part. A cross-section is for direct capture by many phonons alone, into one final structure, and is the coefficient over √(3kT/m), with the density-of-states mass. It leaves out capture through excited or hydrogen-like states, other vibrations, Auger capture and light, so a real one can be far larger. The carrier is taken to be in its band, though many oxides trap holes by themselves. A host's atom between the sites, with an empty site beside it, has sometimes just swung aside by about 1 Å, with its bonds whole. A small v is a vacancy.", "notes_with_values_in_HSE06_unless_they_name_another_method": ["In this host HSE06 traps a hole with no defect, about 0.18 eV from its band's edge. So a defect binds one only by as much as its level is deeper than that.", "Some of these results are doubtful; see the notes after them."], "band_gap_eV": {"HSE06": 5.29, "DD-r²SCAN": 6.01, "HISS": 6.14, "r²SCAN": 4.15}, "level_above_valence_band_eV": {"HSE06": 1.75, "DD-r²SCAN": 2.08, "HISS": 2.08, "r²SCAN": 1.23}, "distance_between_the_minima_u½Å": {"HSE06": 1.64, "DD-r²SCAN": 1.65, "HISS": 1.59, "r²SCAN": 1.69}, "longest_move_of_an_atom_Å": {"HSE06": 0.11, "DD-r²SCAN": 0.12, "HISS": 0.11, "r²SCAN": 0.12}, "part_of_each_relaxation_energy_from_ions_beyond_the_cell_eV": 0.27, "states": [{"charge": 1, "net_spin_μB": 2, "structure_in_HSE06": "One Ir lies on a 7-fold site of Zr, with 6 O at 1.85 to 2.05 Å.", "relaxation_energy_eV": {"HSE06": 0.83, "DD-r²SCAN": 0.86, "HISS": 0.92, "r²SCAN": 0.72}, "phonon_energy_meV": {"HSE06": 44, "DD-r²SCAN": 45, "HISS": 48, "r²SCAN": 39}, "Huang_Rhys_factor": {"HSE06": 16.0, "DD-r²SCAN": 16.0, "HISS": 17.0, "r²SCAN": 15.0}}, {"charge": 0, "net_spin_μB": 1, "structure_in_HSE06": "One Ir lies on a 7-fold site of Zr, with 6 O at 1.94 to 2.12 Å.", "relaxation_energy_eV": {"HSE06": 0.86, "DD-r²SCAN": 0.89, "HISS": 0.95, "r²SCAN": 0.76}, "phonon_energy_meV": {"HSE06": 42, "DD-r²SCAN": 43, "HISS": 47, "r²SCAN": 38}, "Huang_Rhys_factor": {"HSE06": 17.0, "DD-r²SCAN": 18.0, "HISS": 18.0, "r²SCAN": 16.0}}], "electron_capture": {"reaction": "Ir_Zr(+1) + e⁻ → Ir_Zr(0)", "centre": "attractive", "energy_released_eV": {"HSE06": 3.54, "DD-r²SCAN": 3.93, "HISS": 4.06, "r²SCAN": 2.93}, "barrier_rests_on_an_extended_curve_in": "HSE06, DD-r²SCAN, HISS and r²SCAN", "barrier_on_the_curves_eV": {"DD-r²SCAN": "over 2.5", "HISS": "over 2.5"}, "Marcus's_barrier_eV": {"HSE06": 2.14, "DD-r²SCAN": "over 2.5", "HISS": "over 2.5", "r²SCAN": 1.61}, "emitted_light_eV": {"HSE06": 2.68, "DD-r²SCAN": 3.04, "HISS": 3.1, "r²SCAN": 2.16}, "its_width_at_0_K_eV": {"HSE06": 0.52, "DD-r²SCAN": 0.53, "HISS": 0.56, "r²SCAN": 0.48}, "absorbed_light_that_frees_the_carrier_eV": {"HSE06": 4.37, "DD-r²SCAN": 4.79, "HISS": 4.98, "r²SCAN": 3.64}, "doubts_on_the_cross_section": "In HSE06 the capture releases over three times its relaxation energy, where one vibration gives far too little, and other routes usually take over. An attractive centre often captures much faster through its hydrogen-like states.", "direct_multiphonon_cross_section_at_300_K_cm²": {"HSE06": "under 1e-24", "DD-r²SCAN": "under 1e-24", "HISS": "under 1e-24", "r²SCAN": "under 1e-24"}, "in_HSE06": {"coupling_eV_per_u½Å": 0.0022, "coupling_taken_at": "Ir_Zr(0)", "Sommerfeld_factor_at_300_K": 9.7}}, "hole_capture": {"reaction": "Ir_Zr(0) + h⁺ → Ir_Zr(+1)", "centre": "neutral", "energy_released_eV": {"HSE06": 1.75, "DD-r²SCAN": 2.08, "HISS": 2.08, "r²SCAN": 1.23}, "barrier_rests_on_an_extended_curve_in": "HSE06, DD-r²SCAN and HISS", "Marcus's_barrier_eV": {"HSE06": 0.24, "DD-r²SCAN": 0.41, "HISS": 0.35, "r²SCAN": 0.08}, "emitted_light_eV": {"HSE06": 0.92, "DD-r²SCAN": 1.22, "HISS": 1.16, "r²SCAN": 0.51}, "its_width_at_0_K_eV": {"HSE06": 0.49, "DD-r²SCAN": 0.5, "HISS": 0.53}, "absorbed_light_that_frees_the_carrier_eV": {"HSE06": 2.61, "DD-r²SCAN": 2.97, "HISS": 3.03, "r²SCAN": 1.99}, "doubts_on_the_cross_section": "With the coupling at Ir_Zr(0) instead, HSE06 gives 9.8e-21 cm².", "direct_multiphonon_cross_section_at_300_K_cm²": {"HSE06": 3.3e-18, "DD-r²SCAN": 9.4e-20, "HISS": 3.8e-19, "r²SCAN": 1.1e-16}, "its_range_among_the_hybrids_in_decades": 1.5, "in_HSE06": {"coupling_eV_per_u½Å": 0.0087, "coupling_taken_at": "Ir_Zr(+1)", "Sommerfeld_factor_at_300_K": 1.0, "coefficient_at_300_K_cm³_per_s": 2.1e-11, "cross_section_cm²": {"150 K": 2e-18, "450 K": 6.8e-18}, "its_activation_energy_near_300_K_eV": 0.04}}, "agreement_between_methods": {"the_level_lies": {"in the gap's lower half": "HSE06, DD-r²SCAN, HISS and r²SCAN"}, "the_lower_barrier_on_the_curves_is": {"the hole's": "HSE06, DD-r²SCAN, HISS and r²SCAN"}, "the_electron's_capture_is": {"inverted": "HSE06, DD-r²SCAN, HISS and r²SCAN"}, "the_hole's_capture_is": {"inverted": "HSE06, DD-r²SCAN, HISS and r²SCAN"}, "range_of_λ_among_the_hybrids_as_percent_of_its_mean": 10}, "atoms_in_HSE06": {"orbital_that_takes_the_carrier": "By Löwdin's projections at x = 0.5 and one k-point, which can make like atoms differ, it has 59% on Ir1 (mostly d), 12% on O1 (mostly p), 7% on O4 (mostly p) and 5% on O2 (mostly p), and 1% on the half of the atoms that is furthest from the defect.", "bonds_and_near_distances_that_change_most_Å_from_+1_to_0": ["O6–Zr4 2.529 → 2.407", "Zr2–O1 2.180 → 2.073", "Zr3–O4 2.199 → 2.097", "O1–Ir1 1.849 → 1.939", "O2–Ir1 1.977 → 2.067", "Zr1–O1 2.275 → 2.189"], "columns": "atom | place at x = 0, in Å from the defect's middle | move to x = 1, in Å | moments at x = 0 and 1, in μB | Bader charges likewise", "nearest_atoms": ["Ir1 | 0.00 0.00 0.00 | 0.02 -0.01 0.03 | 1.25 0.74 | 2.17 1.88", "O1 | -1.55 1.01 -0.06 | -0.08 0.01 -0.01 | 0.29 0.08 | -1.07 -1.18", "O2 | 1.52 -1.12 -0.60 | 0.07 -0.04 -0.08 | 0.13 0.04 | -1.23 -1.28", "O3 | -0.75 -0.83 -1.64 | 0.01 0.00 0.03 | 0.01 0.02 | -1.19 -1.20", "O4 | -0.96 -1.47 0.92 | -0.08 -0.03 0.04 | 0.09 0.01 | -1.17 -1.22", "O5 | 1.09 1.41 -0.99 | 0.02 0.02 0.01 | 0.02 0.00 | -1.26 -1.28", "O6 | 0.75 1.13 1.53 | -0.01 0.09 0.06 | 0.06 0.02 | -1.24 -1.28", "Zr1 | -2.47 0.33 -2.02 | 0.02 0.01 0.04 | 0.01 0.01 | 2.73 2.73", "Zr2 | -2.88 2.56 0.71 | 0.04 -0.04 -0.03 | 0.02 0.01 | 2.74 2.73", "Zr3 | -2.77 -2.69 0.64 | 0.02 0.02 0.01 | 0.00 0.00 | 2.74 2.73", "Zr4 | -0.39 2.93 2.90 | 0.02 -0.01 -0.01 | 0.00 0.00 | 2.72 2.72"]}, "curves_in_HSE06": {"columns": "x | Q in u½Å | the cell's energy in eV above its own minimum, of Ir_Zr(+1) | of Ir_Zr(0). Brackets mark a point that the curve leaves out, as one charge's electrons are changing their state there or before it, and a dash one that wasn't obtained.", "points": ["-1.93 | -3.16 | 2.614 | –", "-1.44 | -2.36 | 1.412 | (3.741)", "-0.96 | -1.58 | 0.612 | 2.369", "-0.48 | -0.79 | 0.149 | 1.326", "0.00 | 0.00 | 0.000 | 0.592", "0.25 | 0.41 | 0.038 | 0.330", "0.50 | 0.82 | 0.148 | 0.146", "0.75 | 1.23 | 0.325 | 0.036", "1.00 | 1.64 | 0.562 | 0.000", "1.49 | 2.44 | (1.180) | 0.139", "2.02 | 3.31 | (2.068) | 0.606", "2.55 | 4.17 | – | 1.411", "3.08 | 5.04 | – | 2.614"]}, "host_crystal": {"primitive_cell_Å": ["5.1534 0.0000 -0.0098", "0.0000 5.2249 0.0000", "-0.8617 0.0000 5.2606"], "supercell_matrix": [[-1, -2, -1], [1, -2, 1], [-2, 1, 1]], "nearest_image_Å": 12.5, "means_over_directions_in_r²SCAN": {"optical_permittivity": 4.86, "static_permittivity": 20.1, "mean_longitudinal_optical_phonon_meV": 87}, "masses_of_one_band_and_valley_in_HSE06": {"electron": {"density_of_states": 3.1, "harmonic_mean": 1.4}, "hole": {"density_of_states": 3.3, "harmonic_mean": 2.6}}}, "notes_on_the_results": {"notes_with_values_in_HSE06_unless_they_name_another_method": ["In the search for starts Ir_Zr(+1) had another spin within 0.1 eV, so its spin is undecided."]}, "run_times": ["HSE06 relaxation and search for lower electronic states in our DFT code, 3 runs (144 atoms): 37 to 57 s each on one H100.", "HSE06 in our DFT code: both charges' relaxations, the points of both curves, and the searches for lower electronic states (144 atoms): 295 s on one H100.", "HSE06 relaxation of the perfect supercell, and band edges in the primitive cell, in our DFT code (144 atoms): 16 s on one H200.", "HSE06 electron–phonon couplings with the band edges in our DFT code (144 atoms): 189 s on one H100.", "DD-r²SCAN in our DFT code: both charges' relaxations, the points of both curves, and the searches for lower electronic states (144 atoms): 391 s on one H100.", "DD-r²SCAN relaxation of the perfect supercell, and band edges in the primitive cell, in our DFT code (144 atoms): 15 s on one H200.", "HISS in our DFT code: both charges' relaxations, the points of both curves, and the searches for lower electronic states (144 atoms): 346 s on one H100.", "HISS relaxation of the perfect supercell, and band edges in the primitive cell, in our DFT code (144 atoms): 33 s on one H200.", "r²SCAN in our DFT code: both charges' relaxations, the points of both curves, and the searches for lower electronic states (144 atoms): 1,312 s on 32 vCPUs (AMD EPYC 9755).", "r²SCAN relaxation of the perfect supercell, and band edges in the primitive cell, in our DFT code (144 atoms): 18 s on 32 vCPUs (Intel Xeon)."]}